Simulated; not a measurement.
{"formula": "TiAl3", "space_group": "I4/mmm", "property": "relaxed structure and ground state", "method": {"name": "r²SCAN+D4", "program": "dft", "in_general": "The crystal is relaxed with density functional theory in a plane-wave PAW code, using r²SCAN+D4, with spin. That is r²SCAN, a meta-GGA functional, with the D4 correction for dispersion forces. DFT starts from a learned potential's guess (PET-MAD or PET-OMat) where that lies near the starting structure, and from the starting structure too where the guess goes far. A few collinear magnetic orders are tried wherever a moment survives, and the relaxation keeps the starting symmetry unless such an order lowers it. All this is at 0 K, for perfectly ordered crystals, without zero-point energy, spin–orbit coupling or a Hubbard U. D4 adds an attraction between pairs of atoms, whose strength goes by their elements, their numbers of neighbours and their estimated charges, and a term for triples. For many elements the pairs' strength can change abruptly with the number of neighbours, which put steps of up to 40 meV per atom in the energies of their measured crystals as we scaled the cells. Such steps turned up with Be, Na, Mg, K, Ca, Cr, Mn, Fe, Co, Ni, Rb, Sr, Tc, Ru, Pd, In, Sn, Cs, Ba, Eu, Re, Os, Tl and Pb, though seldom with some of them. Smaller ones, of up to about 7 meV per atom, also turned up with some of the other elements, most often Mo and W."}, "values": {"volume_Å3_per_atom": 15.51, "density_g_per_cm3": 3.45, "formation_energy_eV_per_atom": -0.435, "band_gap_eV": 0.0, "magnetic_order": "none"}, "structure": {"cell": {"a": 3.813, "c": 8.535}, "sites": [["Ti", "2a", 0, 0, 0], ["Al", "2b", 0, 0, 0.5], ["Al", "4d", 0, 0.5, 0.25]], "relaxed_in": "r²SCAN+D4", "starting_structure": "a calculated one from the Materials Project", "before_relaxation": {"space_group": "I4/mmm", "cell": {"a": 3.822, "c": 8.561}, "sites": [["Ti", "2a", 0, 0, 0], ["Al", "2b", 0, 0, 0.5], ["Al", "4d", 0, 0.5, 0.25]]}}, "notes_on_the_results": {"notes": ["Relaxed TiAl₃: space group I4/mmm, 4 atoms in the primitive cell, 15.51 Å³ per atom, 3.45 g/cm³", "Neighbours: Ti has 12 Al (4 at 2.70 and 8 at 2.86 Å) [cuboctahedron]. Al1 has 4 Ti at 2.70 Å and 8 Al at 2.86 Å [cuboctahedron]. Al2 has 8 Al (4 at 2.70 and 4 at 2.86 Å) and 4 Ti at 2.86 Å [cuboctahedron]. The shortest Ti–Ti distance is 3.81 Å.", "Formation energy: −0.435 eV per atom, from ω-Ti (space group P6/mmm; r²SCAN+D4 puts this form 18 meV per atom lower than hcp Ti) and fcc Al (space group Fm-3m).", "Magnetism: no moments. No lower state came from starting with parallel or opposed spins.", "Band gap (r²SCAN+D4): none, so it is a metal. The density of states at the Fermi level, averaged over about 0.1 eV, is 0.39 per eV per atom."]}, "run_times": {"this_calculation": ["r²SCAN+D4 single point, 7 runs: from 2 s (4 atoms, 512 k-points, light settings) to 7 s (8 atoms, 256 k-points, spin-polarised, light settings) on 4 vCPUs (AMD EPYC), summing to 33 s.", "r²SCAN+D4 relaxation (4 atoms, 600 k-points, 5 steps): 5 s on 4 vCPUs (AMD EPYC).", "r²SCAN+D4 relaxation (4 atoms, 3,888 k-points, 4 steps): 6 s on 16 vCPUs (AMD EPYC).", "r²SCAN+D4 single point with band energies (4 atoms, 800 k-points, bands at 301 k-points): 5 s on 4 vCPUs (AMD EPYC).", "Together these used 4.5 vCPU-minutes."]}}